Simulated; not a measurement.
{"formula": "MgP4", "space_group": "P2_1/c", "property": "doping limits", "method": {"name": "r²SCAN supercells of the charged native defects, at one k-point, corrected for their size, and set against HSE06's band edges", "program": "VASP 6.6.1, with our DFT code for the band edges and the permittivity, and pydefect 0.10.1 for the correction", "known_error": "Where two crystals' limits differed by 0.75 eV or more, the one with the lower value had reached the higher measured carrier density in 26 of 26 p-type pairs, mostly against three oxides, and 36 of 47 n-type ones, and in wide gaps the limits can be too hopeful by 0.7 eV or more."}, "notes": ["A limit is the Fermi level at which the first of these native defects costs nothing, and says nothing of whether a dopant dissolves or is shallow."], "structure": {"cell": {"a": 5.176, "b": 5.104, "c": 7.56, "beta": 98.76}, "sites": [["Mg", "2a", 0, 0, 0], ["P", "4e", 0.2536, 0.206, 0.7536], ["P", "4e", 0.3975, 0.6086, 0.0994]], "relaxed_in": "r²SCAN", "starting_structure": "a measured one from the Crystallography Open Database"}, "values": {"host_band_gap_eV": 1.2, "p_type_limit_above_valence_band_eV": -0.65, "n_type_limit_below_conduction_band_eV": -0.81, "growth_for_these_limits": "the best for each doping"}, "ground_state": {"method": "r²SCAN", "program": "our DFT code", "energy_above_hull_meV_per_atom": 0, "magnetic_order": "none"}, "notes_on_the_results": {"notes": ["The limits are from vacancies of Mg and P; interstitial Mg and P; the antisites Mg on P and P on Mg. Net charges are in brackets, with any spin. The elements' usual charges are no guide here, so each is taken with its electrons paired at growing charges of both signs, up to one that is too great for it, and beyond 4 only as far as its ions' full charges lead. One that involves only Mg keeps its usual charge, though. Unpaired electrons are tried where one of those states has a level for them. A listed state needn't be the defect's stable one anywhere in the gap, and at a high charge may include carriers that the host traps beside it. A defect that rebuilds its bonds in a way that wasn't calculated may cost less, which would make a limit too hopeful. The supercell has 50 atoms, and its images lie 9.8 Å apart. There, at one mean-value k-point, away from Γ, VASP relaxed 72 defect structures with PBEsol, and then, with r²SCAN, each defect's best at each charge that it held. A relaxation stops, often at its first step in the second functional, once it is predicted to gain under 4 meV more in the first or 8 meV in the second, and that gain is counted. One that runs out of steps may have up to 50 meV left. The size correction (after Kumagai and Oba) uses a static permittivity of 10.6 to 13.1 by axis.", "Aligned by the mean electrostatic potential, HSE06's valence-band top lies 0.30 eV below r²SCAN's, and its conduction-band bottom 0.13 eV above r²SCAN's, whose gap is 0.78 eV with the supercell's settings. The chemical potentials are bounded by the crystal's competing phases, calculated in our DFT code with r²SCAN at 0 K. Any lower form of its own formula is ignored.", "p-type limit: −0.65 eV, counted from the valence-band top into the gap, and so inside the band. Only with the Fermi level there would interstitial Mg (2+) and interstitial P (3+) cost nothing. This is in the growth that favours p-type doping most, with chemical potentials, counted from the elements at 0 K, of −1.59 eV for Mg and −0.10 eV for P.", "In that growth, with the Fermi level at the valence-band top, the formation energies, in the order in which the donors would pin it, are 1.31 eV for interstitial Mg (2+), 1.96 eV for interstitial P (3+), 2.01 eV for interstitial P (2+, spin 1/2), 1.18 eV for the P vacancy (+), 1.48 eV for P on Mg (+), 4.72 eV for Mg on P (3+), 2.31 eV for interstitial P (+) and 2.92 eV for Mg on P (+). Where a defect costs more at a greater charge, by these energies it never takes that charge with the Fermi level in the gap. Interstitial Mg (2+) has 6 P at 2.43 to 2.75 Å.", "n-type limit: −0.81 eV, counted from the conduction-band bottom into the gap, and so inside the band. Only with the Fermi level there would the Mg vacancy (2−) cost nothing. This is in the growth that favours n-type doping most, with chemical potentials, counted from the elements at 0 K, of −1.25 eV for Mg and −0.19 eV for P, in equilibrium with solid Mg₃P₂ from the Materials Project.", "In that growth, with the Fermi level at the conduction-band bottom, the formation energies, in the order in which the acceptors would pin it, are 1.63 eV for the Mg vacancy (2−), 3.12 eV for the P vacancy (3−), 2.54 eV for the P vacancy (2−, spin 1/2), 1.42 eV for the P vacancy (−), 4.73 eV for interstitial P (3−), 1.66 eV for Mg on P (−), 3.93 eV for interstitial P (2−, spin 1/2), 2.51 eV for interstitial P (−) and 2.80 eV for P on Mg (−). Where a defect costs more at a greater charge, by these energies it never takes that charge with the Fermi level in the gap. Around the Mg vacancy (2−), its 6 nearest P (at first 2.62 to 2.88 Å away) move about 0.05 Å inwards.", "The P vacancy (3+), the P vacancy (2+), Mg on P (5+), Mg on P (2+), Mg on P (4+), P on Mg (3+) and P on Mg (2+) are left out, since each doesn't hold that charge here, and takes electrons from the valence band or from distant atoms. Mg on P (3−), Mg on P (2−), P on Mg (3−) and P on Mg (2−) are left out, since each doesn't hold that charge here, and gives electrons to the conduction band or to distant atoms. Whether a defect holds a charge was tested only in PBEsol or r²SCAN, so a state that is left out might be held with the Fermi level between r²SCAN's band edge and HSE06's. Both limits lie beyond r²SCAN's own band edges, so such a state could pin the Fermi level sooner. A hole or an electron in a wide orbital that is made of a band's own states is taken to move with that band's edge from r²SCAN to HSE06. The formation energies above include that change, which is 1.20 eV for Mg on P (3+), 0.25 eV for interstitial P (3−) and 0.13 eV for interstitial P (2−, spin 1/2). Far inside a band, a charge state that wasn't calculated can form first. So may one that the defect doesn't hold at the band's edge. Such a limit can therefore be too hopeful, by up to about 1 eV.", "The remaining notes are on the crystal's structure and ground state.", "At its size, the gap in r²SCAN is typically 20 to 40% too narrow, by our tests, and can be under half the real one."]}, "run_times": {"this_property": ["Our DFT code, r²SCAN single point (10 atoms, 48 k-points): 5 s on 4 vCPUs (Intel Xeon 6975P-C).", "Our DFT code, HSE06 single point with band energies (10 atoms, 90 k-points, bands at 1 k-point): 37 s on 16 vCPUs (Intel Xeon).", "Our DFT code, r²SCAN single point with band energies (10 atoms, 96 k-points, bands at 4 k-points): 9 s on 4 vCPUs (Intel Xeon).", "Our DFT code, r²SCAN DFPT Γ-point phonons, permittivity and Born charges with their ground state (10 atoms, 120 k-points, further k-points of its own for the field's response): 48 s on 16 vCPUs (AMD EPYC).", "pydefect, finite-size charge corrections, 89 runs: 1 to 3 s each on 4 vCPUs (AMD EPYC), summing to 3.5 min.", "Its runs, timed or not, include those on the perfect crystal, and any on an element, but not those behind its hull of competing phases."]}}